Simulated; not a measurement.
{"formula": "Ca3Si4", "space_group": "Immm", "property": "orbital make-up of the electronic states", "method": {"name": "r²SCAN, with Löwdin's projections of the states", "program": "our DFT code", "known_error": "In our tests on 61 crystals, our DFT code and VASP agreed within 0.05 eV on a centre and 1 point on a share nine times in ten, but another choice of orbitals often changes a share by 10 to 60% of itself, and typically moves a centre by 0.1 eV, or by 0.3 for an early metal's d and 0.7 for a metal's p."}, "notes": ["Our DFT code projects the states on free atoms' orbitals, made orthogonal by Löwdin's method, and our own script averages over energy, so counts and shares are approximate.", "A shell's centre is the mean energy of the middle 80% of its filled states, over all its element's atoms, and its marks are the means around their 10% and 90% points. Its count includes its share of the bonds, so a formally empty shell has one too.", "Energies are from the Fermi level, and states are counted down to −17 eV. A shell may have gaps between its marks, so its centre is a mean and needn't be a level. Weight in a distant band can pull a mark far out, and the centre too.", "Densities of states are of both spins, and are converged to about 5%, except beside narrow peaks and in dips. Those at the Fermi level are averaged over about 0.1 eV, so beside a steep edge they take in its tail.", "The rest of the states lies in shells that aren't named, such as most elements' outer s, or in no orbital, as between the atoms. Most metals' empty p shells aren't projected on, so their neighbours' counts and shares take in part of that weight.", "The empty d shell of Ca is projected on for the shares, and not for the counts.", "The d shell of Ca is wide enough to take in part of the neighbours' states, so its weight at the Fermi level can be too high."], "caution": "The crystal's structure or ground state is in some doubt; see the notes after the results.", "values": {"filled_shells": {"Si 3p": {"electrons_per_atom": 3.4, "centre_eV": -3.46, "lower_mark_eV": -7.7, "upper_mark_eV": -1.1}}, "states_at_the_fermi_level_per_eV_per_atom": 0.47, "mean_states_per_eV_per_atom_in_ranges_from_the_fermi_level": {"−1.5 to 0 eV": 0.29, "−0.3 to 0 eV": 0.46, "0 to 0.3 eV": 0.49, "0 to 1.5 eV": 0.46}, "shares_at_the_fermi_level_percent": {"Ca 3d": 48, "Si 3p": 35, "the rest": 17}, "states_at_the_fermi_level_per_eV_per_atom_of_its_element": {"Ca 3d": 0.52, "Si 3p": 0.29}}, "structure": {"cell": {"a": 3.89, "b": 4.502, "c": 17.836}, "sites": [["Ca", "2a", 0, 0, 0], ["Ca", "4j", 0.5, 0, 0.1839], ["Si", "4i", 0, 0, 0.4334], ["Si", "4j", 0.5, 0, 0.3569]], "relaxed_in": "r²SCAN", "starting_structure": "a guess, made by putting other elements into a known structure and scaling its cell"}, "ground_state": {"method": "r²SCAN", "program": "our DFT code", "energy_above_hull_meV_per_atom": 26, "magnetic_order": "none"}, "notes_on_the_results": {"notes": ["Within 1.5 eV of the Fermi level the density of states, per eV and atom and averaged over about 0.1 eV, is highest (0.63) at +0.50 eV. Within 1.5 eV of the Fermi level it is lowest (0.20) at −0.85 eV.", "The remaining notes are on the crystal's structure and ground state.", "The crystal lies 26 meV per atom above another structure of this formula, one from the Materials Project in space group P6_3/m."]}, "run_times": {"this_property": ["Our DFT code, r²SCAN single point with density of states, 2 runs (7 atoms, 9×9×9 k-mesh, 17×17×17 k-mesh for the density of states): 21 to 23 s each on 16 vCPUs (AMD EPYC).", "Of these, the runs added for the analysis of the shells (methods run: r²SCAN) used 6.1 vCPU-minutes.", "Of these, the runs added for the analysis of the Fermi level (methods run: r²SCAN) used 5.6 vCPU-minutes.", "A calculation may also rest on runs that weren't added for it."]}}